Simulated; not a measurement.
{"formula": "Tm6Zn23", "space_group": "Fm-3m", "property": "shifts of the vibrations at Γ with pressure", "method": {"name": "harmonic modes at Γ, from force constants by perturbation theory in r²SCAN, in cells with 2% less and more volume, with the shape and atoms relaxed", "program": "Our DFT code, with our own scripts for the modes and their slopes", "known_error": "In our only test on a metal, Sb, the slope was nearly twice the measured one, while in 14 insulators without moments, half of 62 measured slopes, all under 10 cm⁻¹ per GPa, were met within 0.4."}, "notes": ["A Grüneisen parameter is −d ln ν/d ln V, and a slope is that times the frequency over the bulk modulus, both at zero pressure and 0 K.", "In our tests, two codes' Grüneisen parameters differed by up to 0.15 for lines above 170 cm⁻¹, and mostly by up to 0.4 for those from 90 to 150, and none under 90 was compared. For a line near 90 cm⁻¹ that pressure softens fast, they were −5.9 and −4.4.", "In our tests on 20 non-magnetic metals in r²SCAN, 1.5 times the k-points along each axis changed the highest line's Grüneisen parameter by 3% or less in 18, and by 10 and 14% in the other two.", "The k-points can move a metal's low modes far: in our tests a denser mesh raised one by half in one metal, and made a large imaginary one real in another.", "Our tests of these vibrations against measurement had no crystal with a partly filled 4f shell in the core.", "The remaining notes are on the crystal's structure and ground state.", "Tm is calculated as trivalent, with its 4f electrons held in the core, so their moment and levels are left out. Its PAW file is pslibrary's, regenerated with an added f projector that was set by agreement with VASP."], "caution": "Some of these results are doubtful; see the notes after them.", "values": {"highest_mode_slope_cm-1_per_GPa": 4.8, "highest_mode_gruneisen_parameter": 1.8, "least_gruneisen_parameter_of_modes_from_50_cm-1": 1.5, "modes": [{"frequency_cm-1": 52, "symmetry": "Eg", "allowed_in": "Raman", "gruneisen_parameter": 1.7, "slope_cm-1_per_GPa": 1.0, "kinetic_energy_and_motion": "Tm 81%, Zn 19%"}, {"frequency_cm-1": 62, "symmetry": "T1u", "allowed_in": "infrared", "gruneisen_parameter": 2.6, "slope_cm-1_per_GPa": 1.8, "kinetic_energy_and_motion": "Zn 81%, Tm 19%"}, {"frequency_cm-1": 85, "symmetry": "T2u", "allowed_in": "neither Raman nor infrared", "gruneisen_parameter": 1.6, "slope_cm-1_per_GPa": 1.6, "kinetic_energy_and_motion": "Zn 95%"}, {"frequency_cm-1": 90, "symmetry": "T2g", "allowed_in": "Raman", "gruneisen_parameter": 1.8, "slope_cm-1_per_GPa": 1.8, "kinetic_energy_and_motion": "Tm 60%, Zn 40%"}, {"frequency_cm-1": 93, "symmetry": "T1u", "allowed_in": "infrared", "gruneisen_parameter": 1.7, "slope_cm-1_per_GPa": 1.8, "kinetic_energy_and_motion": "Tm 69%, Zn 31%"}, {"frequency_cm-1": 95, "symmetry": "T1g", "allowed_in": "neither Raman nor infrared", "gruneisen_parameter": 1.6, "slope_cm-1_per_GPa": 1.7, "kinetic_energy_and_motion": "Tm 83%, Zn 17%"}, {"frequency_cm-1": 97, "symmetry": "A1g", "allowed_in": "Raman", "gruneisen_parameter": 2.1, "slope_cm-1_per_GPa": 2.2, "kinetic_energy_and_motion": "Tm 92%"}, {"frequency_cm-1": 99, "symmetry": "T2u", "allowed_in": "neither Raman nor infrared", "gruneisen_parameter": 1.6, "slope_cm-1_per_GPa": 1.8, "kinetic_energy_and_motion": "Tm 83%, Zn 17%"}, {"frequency_cm-1": 105, "symmetry": "T2u", "allowed_in": "neither Raman nor infrared", "gruneisen_parameter": 1.5, "slope_cm-1_per_GPa": 1.8, "kinetic_energy_and_motion": "Zn 98%"}, {"frequency_cm-1": 109, "symmetry": "Eu", "allowed_in": "neither Raman nor infrared", "gruneisen_parameter": 1.6, "slope_cm-1_per_GPa": 1.9, "kinetic_energy_and_motion": "Zn 100%"}, {"frequency_cm-1": 114, "symmetry": "T1u", "allowed_in": "infrared", "gruneisen_parameter": 1.6, "slope_cm-1_per_GPa": 2.1, "kinetic_energy_and_motion": "Zn 95%"}, {"frequency_cm-1": 116, "symmetry": "T2g", "allowed_in": "Raman", "gruneisen_parameter": 2.3, "slope_cm-1_per_GPa": 3.0, "kinetic_energy_and_motion": "Zn 98%"}, {"frequency_cm-1": 123, "symmetry": "T1u", "allowed_in": "infrared", "gruneisen_parameter": 1.8, "slope_cm-1_per_GPa": 2.5, "kinetic_energy_and_motion": "Zn 96%"}, {"frequency_cm-1": 124, "symmetry": "A2u", "allowed_in": "neither Raman nor infrared", "gruneisen_parameter": 2.5, "slope_cm-1_per_GPa": 3.5, "kinetic_energy_and_motion": "Zn 100%"}, {"frequency_cm-1": 125, "symmetry": "T1u", "allowed_in": "infrared", "gruneisen_parameter": 1.6, "slope_cm-1_per_GPa": 2.3, "kinetic_energy_and_motion": "Zn 51%, Tm 49%"}, {"frequency_cm-1": 128, "symmetry": "Eu", "allowed_in": "neither Raman nor infrared", "gruneisen_parameter": 1.6, "slope_cm-1_per_GPa": 2.4, "kinetic_energy_and_motion": "Zn 100%"}, {"frequency_cm-1": 128, "symmetry": "T1g", "allowed_in": "neither Raman nor infrared", "gruneisen_parameter": 1.6, "slope_cm-1_per_GPa": 2.2, "kinetic_energy_and_motion": "Zn 89%"}, {"frequency_cm-1": 128, "symmetry": "T2g", "allowed_in": "Raman", "gruneisen_parameter": 1.9, "slope_cm-1_per_GPa": 2.8, "kinetic_energy_and_motion": "Zn 84%, Tm 16%"}, {"frequency_cm-1": 136, "symmetry": "A1g", "allowed_in": "Raman", "gruneisen_parameter": 2.5, "slope_cm-1_per_GPa": 3.8, "kinetic_energy_and_motion": "Zn 93%"}, {"frequency_cm-1": 139, "symmetry": "Eg", "allowed_in": "Raman", "gruneisen_parameter": 1.8, "slope_cm-1_per_GPa": 2.8, "kinetic_energy_and_motion": "Zn 81%, Tm 19%"}, {"frequency_cm-1": 145, "symmetry": "T2g", "allowed_in": "Raman", "gruneisen_parameter": 1.7, "slope_cm-1_per_GPa": 2.8, "kinetic_energy_and_motion": "Zn 79%, Tm 21%"}, {"frequency_cm-1": 149, "symmetry": "T1u", "allowed_in": "infrared", "gruneisen_parameter": 2.1, "slope_cm-1_per_GPa": 3.5, "kinetic_energy_and_motion": "Zn 90%"}, {"frequency_cm-1": 160, "symmetry": "T1u", "allowed_in": "infrared", "gruneisen_parameter": 2.4, "slope_cm-1_per_GPa": 4.4, "kinetic_energy_and_motion": "Zn 98%"}, {"frequency_cm-1": 160, "symmetry": "A2u", "allowed_in": "neither Raman nor infrared", "gruneisen_parameter": 2.1, "slope_cm-1_per_GPa": 3.8, "kinetic_energy_and_motion": "Zn 100%"}, {"frequency_cm-1": 161, "symmetry": "T1g", "allowed_in": "neither Raman nor infrared", "gruneisen_parameter": 1.8, "slope_cm-1_per_GPa": 3.2, "kinetic_energy_and_motion": "Zn 94%"}, {"frequency_cm-1": 167, "symmetry": "T2u", "allowed_in": "neither Raman nor infrared", "gruneisen_parameter": 1.8, "slope_cm-1_per_GPa": 3.4, "kinetic_energy_and_motion": "Zn 94%"}, {"frequency_cm-1": 168, "symmetry": "T1u", "allowed_in": "infrared", "gruneisen_parameter": 2.2, "slope_cm-1_per_GPa": 4.2, "kinetic_energy_and_motion": "Zn 99%"}, {"frequency_cm-1": 173, "symmetry": "A1g", "allowed_in": "Raman", "gruneisen_parameter": 1.97, "slope_cm-1_per_GPa": 3.8, "kinetic_energy_and_motion": "Zn 99%"}, {"frequency_cm-1": 185, "symmetry": "Eg", "allowed_in": "Raman", "gruneisen_parameter": 1.67, "slope_cm-1_per_GPa": 3.5, "kinetic_energy_and_motion": "Zn 100%"}, {"frequency_cm-1": 187, "symmetry": "T2g", "allowed_in": "Raman", "gruneisen_parameter": 1.78, "slope_cm-1_per_GPa": 3.8, "kinetic_energy_and_motion": "Zn 99%"}, {"frequency_cm-1": 199, "symmetry": "T2u", "allowed_in": "neither Raman nor infrared", "gruneisen_parameter": 1.81, "slope_cm-1_per_GPa": 4.0, "kinetic_energy_and_motion": "Zn 96%"}, {"frequency_cm-1": 201, "symmetry": "A2u", "allowed_in": "neither Raman nor infrared", "gruneisen_parameter": 1.82, "slope_cm-1_per_GPa": 4.1, "kinetic_energy_and_motion": "Zn 100%"}, {"frequency_cm-1": 235, "symmetry": "T1u", "allowed_in": "infrared", "gruneisen_parameter": 1.83, "slope_cm-1_per_GPa": 4.8, "kinetic_energy_and_motion": "Zn 100%"}, {"frequency_cm-1": 240, "symmetry": "Eu", "allowed_in": "neither Raman nor infrared", "gruneisen_parameter": 1.8, "slope_cm-1_per_GPa": 4.8, "kinetic_energy_and_motion": "Zn 100%"}], "bulk_modulus_GPa": 89}, "structure": {"cell": {"a": 12.437}, "sites": [["Tm", "24e", 0.2946, 0, 0], ["Zn", "4a", 0, 0, 0], ["Zn", "24d", 0, 0.25, 0.25], ["Zn", "32f", 0.1229, 0.1229, 0.1229], ["Zn", "32f", 0.3288, 0.3288, 0.3288]], "relaxed_in": "r²SCAN", "starting_structure": "a calculated one from the Materials Project"}, "ground_state": {"method": "r²SCAN", "program": "our DFT code", "energy_above_hull_meV_per_atom": 13, "magnetic_order_without_4f_moments": "none"}, "notes_on_the_results": {"notes": ["If it's really a metal, free electrons largely hide the infrared lines.", "A separate calculation of its harmonic spectrum, by frozen waves, found no imaginary mode at its own wavevectors."]}, "run_times": {"this_property": ["Our DFT code, r²SCAN relaxation in a fixed cell, 3 runs (29 atoms, 6×6×6 k-mesh): from 15 s to 53 s (both of those: 3 steps) on 16 vCPUs, summing to 1.9 min.", "Our DFT code, r²SCAN DFPT Γ-point phonons with their ground state, 3 runs (29 atoms, 6×6×6 k-mesh): 38 min to 1.9 h each on 16 vCPUs, summing to 4.1 h.", "Together these used 67 vCPU-hours."]}}